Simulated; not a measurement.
{"formula": "Pb8Fe3F24", "space_group": "P-1", "property": "band gap and magnetic moments under pressure", "method": {"name": "r²SCAN+U (U = 2.5 eV on Fe), from cells of slightly less and more volume with the shape and atoms relaxed, at 0 K", "program": "dft", "known_error": "In our tests of r²SCAN on nine mostly stiff crystals without moments, the gap's dE/d ln V was on average 1.0 eV from the measured one and its dE/dP 7 meV per GPa, though a soft crystal's error per GPa can be many times that, and those tests say nothing of a magnet's slopes."}, "notes": ["The slopes leave out spin–orbit coupling, which can change them.", "The remaining notes are on the crystal's structure and ground state.", "In our tests on five chlorides and bromides, the gap in r²SCAN with a U was up to 1.5 eV too narrow. We have tested no fluoride, whose gap may be several eV too narrow.", "r²SCAN+U can choose the wrong magnetic order, or give one to a crystal that really has none."], "caution": "Some of these results are doubtful; see the notes after them.", "values": {"gap_slope_with_pressure_meV_per_GPa": -17.7, "gap_slope_with_log_volume_eV": 0.87, "least_direct_gap_slope_with_log_volume_eV": null, "log_moment_slope_with_log_volume": 0.03, "hydrostatic_bulk_modulus_GPa": 48.8}, "structure": {"cell": {"a": 5.61, "b": 9.4, "c": 10.405, "alpha": 74.82, "beta": 74.87, "gamma": 89.54}, "sites": [["Pb", "2i", 0.0882, 0.4359, 0.827], ["Pb", "2i", 0.1767, 0.8983, 0.6444], ["Pb", "2i", 0.2677, 0.3596, 0.4481], ["Pb", "2i", 0.3557, 0.829, 0.2608], ["Fe", "1a", 0, 0, 0], ["Fe", "2i", 0.4534, 0.2516, 0.0927], ["F", "2i", 0.0215, 0.875, 0.4498], ["F", "2i", 0.0367, 0.1402, 0.8165], ["F", "2i", 0.078, 0.6152, 0.3687], ["F", "2i", 0.109, 0.6423, 0.6422], ["F", "2i", 0.1709, 0.3695, 0.0852], ["F", "2i", 0.2677, 0.8751, 0.8991], ["F", "2i", 0.3009, 0.1076, 0.0285], ["F", "2i", 0.2925, 0.1374, 0.2821], ["F", "2i", 0.3984, 0.6241, 0.8247], ["F", "2i", 0.3833, 0.6573, 0.1], ["F", "2i", 0.4271, 0.391, 0.6428], ["F", "2i", 0.4851, 0.1325, 0.5437]], "relaxed_in": "r²SCAN+U (U = 2.5 eV on Fe)", "starting_structure": "a measured one from the Crystallography Open Database"}, "ground_state": {"method": "r²SCAN+U", "program": "dft", "energy_above_hull_meV_per_atom": 0, "band_gap_eV": 0.97, "band_gap_with_spin_orbit_eV": 0.94, "magnetic_order": "ferrimagnetic", "kind_of_order_is_decided_in_this_method": false}, "notes_on_the_results": {"notes": ["With 2% less and more volume (steps of 0.02 in ln V), and the shape and atoms relaxed, in the same magnetic order, the pressure changes by +1.02 and −0.93 GPa, which is a bulk modulus of 48.8 GPa. Each 1% of volume changes a by 0.31%, b by 0.23% and c by 0.30%, and the angles too.", "The r²SCAN+U gap changes by −17 meV when squeezed and by +17 meV when stretched, so dE/d ln V is 0.87 eV and dE/dP is −17.7 meV per GPa.", "The least direct gap changes by −45 meV when squeezed and by −26 meV when stretched. Those make no single slope. The squeezed side alone gives a dE/d ln V of 2.25 eV and the stretched side −1.31, and neither counts as a result.", "The integral of the spin density's size, which is 0.40 μB per atom, changes by −0.06% when squeezed and by +0.05% when stretched, so d ln m/d ln V is 0.03. The net moment doesn't change.", "A slope of under 1 eV in the volume is within the method's error, so even its sign is unsure.", "The remaining notes are on the crystal's structure and ground state.", "The magnetic order is undecided, since the lowest states are too close to rank with confidence."]}, "run_times": {"this_property": ["r²SCAN+U relaxation in a fixed cell, 11 runs (35 atoms, 84 k-points, spin-polarised): from 3.5 min (6 steps) to 5.5 min (7 steps) on 16 vCPUs (AMD EPYC), summing to 51 min.", "r²SCAN+U single point with band energies, 3 runs (35 atoms, 84 k-points, spin-polarised): from 75 s (bands at 51 k-points) to 2.0 min (bands at 82 k-points) on 16 vCPUs (AMD EPYC), summing to 4.8 min.", "Together these used 15 vCPU-hours."]}}